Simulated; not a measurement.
{"molecule": "SiH(NMe2)2", "what": "The cross section and rate for the ionisation of bis(dimethylamido)hydridosilicon by electrons, with its polarisability, in the gas", "formula": "C4H13N2Si", "ligands": {"NMe2": "dimethylamido"}, "about": "Each species is calculated as one molecule in vacuum, in its lowest form found. Molecules are chosen to fill series, and some have never been made.", "series": ["The ions of MH(NMe2)2, in the gas", "The ions of Si(NMe2)2X, in the gas", "The ions of SiHX2, in the gas", "The ions of SiHₙ(NMe2)2, in the gas", "The ions of SiH₃₋ₙ(NMe2)ₙ, in the gas", "The ions of SiH(NMe2)ₙ, in the gas"], "method": {"structure": "The lowest form found of the neutral, a doublet, from starts that the learned potential OrbMol-v2 proposed. It was relaxed in ωB97X-D3(BJ), in PySCF.", "cross_section": "The binary-encounter-Bethe (BEB) model of Kim and Rudd (Phys. Rev. A 50, 3954), a formula with no fitted constant, on the binding and kinetic energies of Hartree–Fock orbitals from PySCF 2.15.1. Those are in def2-TZVP. The level with the largest share (96%) of the orbital that ωB97X-D3(BJ)'s ion lacks is moved to ωB97M-V's vertical ionisation energy, as is any that lies above that, and the others keep Hartree–Fock's energies, which are often too deep. The rates depend strongly on those levels, so they're rougher than the peak. It's the total over all the ions that a collision gives, but leaves out excitation followed by autoionisation. Orbitals of like energies are listed together. Atoms beyond Ne have that basis uncontracted, and SBKJC core potentials, after Huo and Kim (Chem. Phys. Lett. 319, 576). Ionisation from those cores is left out.", "on_G₀W₀'s_levels": "The same sum, on ωB97X-D3(BJ)'s orbitals in that basis, with their binding energies from PySCF's G₀W₀ (density-fitted, by analytic continuation), and with no level moved. Each estimates a band of the photoelectron spectrum, without spin–orbit coupling, though beyond about 20 eV a real band often breaks up into satellites. Levels that DFT puts deeper than 40 eV only keep DFT's energies, and are marked so. A level's make-up is Löwdin's, in the free atoms' orbitals. Each spin has levels of its own, which only roughly stand for the ion's multiplets.", "dipole_and_polarisability": "ωB97M-V without its VV10 term, in PySCF, with all electrons in x2c-TZVPPall and diffuse functions. The polarisability is the electronic part alone, from the dipole in small static fields."}, "checks_against_measurements": ["On 13 measured peak cross sections of main-group molecules (etchants, CO2 and halides of Si, Ga, Ge and Sn), BEB on Hartree–Fock's levels is off by a mean of 1.54 Å² (20.6%), and it misses the limits that were set beforehand (20% in values, 50% in their differences, and 85% of those with the right sign). Its mean signed error is -9.8%, and its largest is 3.71 Å². Its differences between related molecules are 38% off, and 10 of the 11 that are clearly not zero have the right sign. On those 13, BEB on G₀W₀'s levels is off by 22.7%, and misses the limits too. On 7 more (alcohols, oxides of nitrogen and C2H2), which are too few to judge, the two are off by 12.5% and 20.6%, or 16.1% and 19.5% with a rough value for SiMe4.", "The rates, and the cross sections away from the peak, aren't checked.", "On 240 measured photoelectron bands up to 20 eV, of 50 small closed-shell molecules with no metal (matched in order), G₀W₀ is off by a mean of 0.24 eV (1.6%) and at most 1.0 eV, which passes the limit of 3% that was set beforehand. On 58 measured first bands of closed shells, many with heavy atoms, G₀W₀ is off by a mean of 0.15 eV (1.3%) and at most 0.5 eV, which passes the limit of 3% that was set beforehand. Radicals' aren't checked.", "On 16 measured polarisabilities (of hydrides, halides, three metallocenes and OsO4), ωB97M-V is off by a mean of 0.31 Å³ (3.6%), which passes the limit of 6% that was set beforehand, as do its trends. It had no case like this one, so this counts as unchecked."], "vertical_ionisation_energy_eV": {"ωB97M-V": 6.61, "PBE0-D3(BJ)": 6.69, "r²SCAN-D4": 6.62, "B2GP-PLYP-D3(BJ)": 6.6, "CCSD(T)": 6.61}, "Hartree–Fock_orbitals_[binding_eV,kinetic_eV,electrons]": [[7.9, 26.7, 1, "moved to the ionisation energy"], [9.4, 40.2, 1], [9.7, 39.4, 2], [10.8, 32.1, 1], [12.8, 25.4, 1], [13.2, 27.6, 1], [13.2, 37.4, 2], [13.9, 33.5, 4], [14.7, 26.9, 5], [15.2, 23.7, 1], [16.2, 33.1, 3], [16.5, 32.2, 1], [16.9, 27.2, 3], [17.2, 27.6, 2], [17.4, 29.1, 1], [18.7, 28.7, 1], [19.1, 27.8, 1], [22.7, 39.0, 2], [23.5, 34.3, 2], [25.8, 36.8, 4], [32.3, 46.6, 3], [32.8, 45.5, 1], [306.1, 436.0, 8], [422.7, 601.8, 4]], "BEB_cross_section_Å²": {"8 eV": 0.28, "10 eV": 0.735, "12 eV": 1.5, "15 eV": 2.98, "20 eV": 6.91, "30 eV": 12.9, "50 eV": 17.9, "70 eV": 19.0, "100 eV": 18.4, "200 eV": 14.5, "500 eV": 8.45, "1000 eV": 5.11}, "its_peak": {"eV": 73, "Å²": 19.0}, "BEB_rate_coefficient_for_Maxwellian_electrons_m³_per_s": {"kT = 2 eV": {"value": 9.8e-16, "with_the_methods'_highest_and_lowest_ionisation_energies": [9.4e-16, 9.9e-16]}, "kT = 3 eV": {"value": 5.3e-15, "with_the_methods'_highest_and_lowest_ionisation_energies": [5.2e-15, 5.3e-15]}, "kT = 5 eV": {"value": 2.8e-14, "with_the_methods'_highest_and_lowest_ionisation_energies": [2.8e-14, 2.8e-14]}, "kT = 10 eV": {"value": 1.3e-13, "with_the_methods'_highest_and_lowest_ionisation_energies": [1.3e-13, 1.3e-13]}}, "on_G₀W₀'s_levels": {"G₀W₀_levels_[binding_eV,kinetic_eV,electrons,make-up]": [[7.0, 27.0, 1, "42% Si 3p, 26% N 2p"], [8.5, 41.6, 1, "72% N 2p, 22% H 1s"], [8.7, 41.8, 1, "71% N 2p, 21% H 1s"], [9.0, 37.1, 1, "60% N 2p"], [9.7, 33.2, 1, "46% N 2p, 25% Si 3p"], [12.0, 26.8, 1, "40% H 1s, 22% Si 3p"], [12.3, 28.6, 1, "38% H 1s, 20% N 2p"], [12.4, 38.1, 2, "36% N 2p, 29% C 2p"], [13.2, 33.7, 4, "53% C 2p, 33% H 1s"], [13.9, 28.0, 4, "59% C 2p, 38% H 1s"], [14.1, 24.5, 2, "40% C 2p, 37% H 1s"], [15.1, 33.4, 3, "50% C 2p, 26% N 2p"], [15.3, 32.3, 1, "49% C 2p, 26% N 2p"], [15.6, 27.9, 4, "47% C 2p, 23% H 1s"], [16.1, 29.4, 2, "43% C 2p, 28% N 2p"], [17.3, 29.2, 2, "29% C 2p, 27% N 2p"], [20.3, 40.3, 2, "31% H 1s, 24% C 2s"], [20.9, 34.3, 2, "25% H 1s, 23% C 2s"], [22.9, 38.0, 4, "47% C 2s, 31% H 1s"], [27.6, 47.4, 3, "45% N 2s, 24% C 2s"], [28.0, 46.1, 1, "46% N 2s, 23% C 2s"], [280.1, 435.5, 8, "99% C 1s", "DFT's"], [391.7, 601.4, 4, "100% N 1s", "DFT's"]], "BEB_cross_section_Å²": {"8 eV": 0.166, "10 eV": 0.828, "12 eV": 1.73, "15 eV": 3.74, "20 eV": 8.42, "30 eV": 15.1, "50 eV": 20.4, "70 eV": 21.3, "100 eV": 20.5, "200 eV": 16.0, "500 eV": 9.25, "1000 eV": 5.57}, "its_peak": {"eV": 70, "Å²": 21.3}, "BEB_rate_coefficient_for_Maxwellian_electrons_m³_per_s": {"kT = 2 eV": 1e-15, "kT = 3 eV": 6.2e-15, "kT = 5 eV": 3.3e-14, "kT = 10 eV": 1.6e-13}, "agreement": "Its first level, at 7.03 eV, is 6% above ωB97M-V's vertical ionisation energy. Its peak is 12% above that on Hartree–Fock's levels, and its rate at kT = 3 eV is 16% above theirs."}, "in_ωB97M-V": {"dipole_moment_D": 1.24, "mean_polarisability_Å³": 15.5}, "atoms_in_ωB97X-D3(BJ)_Å": "Si 0.000 0.000 0.000; H -0.847 0.665 -1.057; C -0.162 1.647 2.250; N -0.436 0.365 1.625; C -1.258 -0.515 2.432; H 0.458 2.268 1.588; H 0.381 1.519 3.206; H -1.095 2.200 2.467; H -2.244 -0.066 2.657; H -1.429 -1.466 1.905; H -0.768 -0.746 3.398; C 2.000 1.101 -1.595; N 1.574 0.643 -0.287; C 2.664 0.451 0.650; H 2.706 0.394 -2.071; H 1.132 1.220 -2.259; H 2.507 2.081 -1.520; H 3.409 -0.275 0.271; H 2.277 0.077 1.609; H 3.191 1.404 0.841", "run_times": ["ωB97X-D3(BJ) relaxations of a neutral species, with its vibrations, and its single points in four functionals and with spin–orbit coupling, and its ions at that structure, its Hartree–Fock orbitals and its dipole in small fields, in PySCF (20 atoms): 1,270 s on 8 vCPUs (AMD EPYC).", "ωB97X-D3(BJ) single points of a neutral and its cation, with the neutral's Hartree–Fock orbitals and G0W0 levels, in PySCF (20 atoms): 143 s on 8 vCPUs (Intel Xeon)."]}